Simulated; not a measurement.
{"formula": "CsAu", "space_group": "Pm-3m", "property": "relaxed structure and ground state", "method": {"name": "r²SCANh", "program": "dft", "in_general": "The crystal is relaxed with density functional theory in a plane-wave PAW code, using r²SCANh, a hybrid of r²SCAN with a tenth of exact exchange, with spin. DFT starts from a learned potential's guess (PET-MAD or PET-OMat) where that lies near the starting structure, and from the starting structure too where the guess goes far. A few collinear magnetic orders are tried wherever a moment survives, and the relaxation keeps the starting symmetry unless such an order lowers it. All this is at 0 K, for perfectly ordered crystals, without zero-point energy, spin–orbit coupling, a Hubbard U or long-range dispersion forces. Here r²SCAN relaxes each crystal first and searches its magnetic orders. r²SCANh then relaxes it again on a coarser k-mesh, and its energy is corrected to the usual mesh by the change that r²SCAN shows between the two. That leaves an error of about 2 meV per atom in an insulator, and up to 20 in a metal. Where both functionals give a crystal no moments and a gap of over 0.15 eV, and r²SCAN shows that the coarser mesh displaces its structure, that is corrected in the same way."}, "structure": {"cell": {"a": 4.289}, "sites": [["Cs", "1a", 0, 0, 0], ["Au", "1b", 0.5, 0.5, 0.5]], "relaxed_in": "r²SCANh", "starting_structure": "a measured one from the Crystallography Open Database", "before_relaxation": {"space_group": "Pm-3m", "cell": {"a": 4.258}, "sites": [["Cs", "1a", 0, 0, 0], ["Au", "1b", 0.5, 0.5, 0.5]]}}, "values": {"volume_Å3_per_atom": 39.46, "density_g_per_cm3": 6.94, "formation_energy_eV_per_atom": -0.358, "band_gap_eV": 1.62, "least_direct_gap_eV": 2.22, "magnetic_order": "none"}, "measured": ["Measured at 293 K: a = 4.258 Å (Zachwieja, Zeitschrift für anorganische und allgemeine Chemie 619, 1095, 1993; COD 1517937). The relaxed volume is 2.2% larger."], "notes_on_the_results": {"notes": ["Relaxed CsAu: space group Pm-3m, 2 atoms in the primitive cell, 39.46 Å³ per atom, 6.94 g/cm³", "Neighbours: Cs has 8 Au at 3.71 Å and 6 Cs at 4.29 Å. Au has 8 Cs at 3.71 Å [cube].", "Formation energy: −0.358 eV per atom, from bcc Cs (space group Im-3m) and fcc Au (space group Fm-3m).", "Magnetism: no moments.", "r²SCAN had relaxed the crystal to 39.05 Å³ per atom.", "Band gap (r²SCANh): 1.62 eV, indirect, from R to X. The least direct gap is 2.22 eV, at R. On this structure r²SCAN's gap is 1.33 eV, and its least direct gap is 1.91 eV."]}, "run_times": {"this_calculation": ["r²SCAN single point, 3 runs (2 atoms): from 2 s (108 k-points, spin-polarised) to 4 s (54 k-points) on 4 vCPUs, summing to 8 s.", "r²SCAN relaxation, 2 runs (2 atoms, 4 steps): 8 s (108 k-points) and 9 s (500 k-points) on 4 vCPUs (Intel Xeon).", "r²SCANh relaxation (2 atoms, 54 k-points, 4 steps): 9 s on 16 vCPUs (AMD EPYC).", "r²SCAN single point with band energies, 3 runs (2 atoms, 108 k-points): from 1 s (bands at 12 k-points) to 2 s (bands at 50 k-points) on 4 vCPUs (AMD EPYC), summing to 4 s.", "r²SCANh single point (2 atoms, 256 k-points): 9 s on 16 vCPUs (AMD EPYC).", "Together these used 6.7 vCPU-minutes."]}}